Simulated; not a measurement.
{"formula": "Ga5As3S3", "space_group": "Pmm2", "property": "band gap", "method": {"name": "HSE06, without phonons or spin–orbit coupling, but for the values that name the coupling", "program": "dft", "known_error": "In our tests on 150 semiconductors to which it gave 1 to 4 eV, HSE06 missed the measured gap by 0.3 eV on average, and was up to about 1 eV too narrow in ionic ones."}, "notes": ["Coordinates of k are in the reciprocal axes of the conventional cell."], "structure": {"cell": {"a": 3.884, "b": 11.606, "c": 5.577}, "sites": [["Ga", "1a", 0, 0, 0], ["Ga", "2g", 0, 0.3454, 0.0274], ["Ga", "2h", 0.5, 0.1748, 0.5042], ["As", "1c", 0.5, 0, 0.2597], ["As", "2g", 0, 0.1767, 0.7627], ["S", "1b", 0, 0.5, 0.7964], ["S", "2h", 0.5, 0.3401, 0.2738]], "relaxed_in": "r²SCAN", "starting_structure": "a calculated one, made by putting other elements into a structure from the Materials Project or the Crystallography Open Database and relaxing it with the learned potential PET-OMat"}, "values": {"band_gap_eV": 1.71, "gap_type": "direct", "valence_top_at": "Γ", "conduction_bottom_at": "Γ", "least_direct_gap_eV": 1.71, "band_gap_with_spin_orbit_eV": 1.7}, "ground_state": {"method": "r²SCAN", "program": "dft", "energy_above_hull_meV_per_atom": 20, "band_gap_eV": 1.3, "magnetic_order": "none"}, "notes_on_the_results": {"notes": ["The valence bands are as high at the zone-boundary point k = (0, 0.5, 0), to within 0.01 eV.", "The gap with spin–orbit coupling is HSE06's, less the 0.01 eV that the coupling takes from the gap in r²SCAN on this structure."]}, "run_times": {"this_property": ["HSE06 single point with band energies (11 atoms, 64 k-points, bands at 4 k-points): 39 s on 16 vCPUs (AMD EPYC).", "r²SCAN+SOC single point with band energies (11 atoms, 32 k-points, with a search for the band edges over many further k-points): 55 s on 16 vCPUs (AMD EPYC).", "Together these used 25 vCPU-minutes.", "Of these, the runs added for a study of the band edges with spin–orbit coupling (methods run: r²SCAN+SOC) used 15 vCPU-minutes.", "A calculation may also rest on runs that weren't added for it."]}}